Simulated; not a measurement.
{"formula": "CrMoO3", "space_group": "R-3", "property": "relaxed structure and formation energy", "method": {"name": "r²SCAN+U (U = 1 eV on Cr and 2.7 eV on Mo)", "program": "our DFT code", "known_error": "On oxides and halides with a U in our tests, it missed measured formation enthalpies by 0.03 eV per atom and volumes by 1% on average. Its competing phases and elements may have used any of our builds. Put on one zero, their energies agreed within 0.13 meV per atom in nine of ten, but about one magnetic run in fifty ended in another state."}, "notes": ["The hull is built from a list of measured and predicted phases of these elements, in the same method. Most of those were relaxed by a learned potential and then loosely by DFT, which in a few left the potential's cell as it was.", "The energies of the metals with a U, and of O₂, F₂ and Cl₂, each have a shift that is fitted to measured formation enthalpies.", "The formation energy is relative to Cr's fitted energy, Mo's fitted energy and O₂'s fitted energy.", "Our list of phases has no other structure of this formula, so none was compared.", "In r²SCAN+U, our DFT code puts Mo₂O₃, of which our lists have no measured sample, 0.2 eV per Mo below a mixture of Mo and MoO₂, with the metal at its fitted energy. VASP, whose U acts on other orbitals, puts it 0.1 eV above. So the energy of a reaction in which trivalent Mo changes its valence is unsure by a few tenths of an eV per Mo, which can bear on the energy above the hull.", "The gap in r²SCAN+U may be too narrow, but a U on Mo or W can also open a gap in a crystal that is really a metal.", "r²SCAN+U can choose the wrong magnetic order, or give one to a crystal that really has none."], "caution": "Some of these results are doubtful; see the notes after them.", "values": {"formation_energy_eV_per_atom": -2.148, "energy_above_hull_meV_per_atom": 2, "band_gap_eV": 2.93, "gap_is_direct": false, "least_direct_gap_eV": 3.0, "density_g_per_cm3": 6.02, "volume_Å3_per_atom": 10.81, "magnetic_order": "antiferromagnetic", "kind_of_order_is_decided_in_this_method": true, "net_moment_μB_per_formula_unit": 0.0, "dimensions_of_bonding": 3, "is_polar": false, "nearest_neighbours_Å": {"Cr–O": 1.97, "Mo–O": 2.11}, "neighbours": {"Cr": "6 O (3 at 1.97 and 3 at 2.03 Å) [CrO₆ octahedron, angles 84 to 98°]", "Mo": "6 O (3 at 2.11 and 3 at 2.15 Å) [MoO₆ octahedron, angles 78 to 96°]", "O": "2 Cr at 1.97 and 2.03 Å and 2 Mo at 2.11 and 2.15 Å"}, "shortest_distances_of_other_pairs_Å": {"Cr–Mo": 2.76, "Cr–Cr": 2.96, "Mo–Mo": 2.97}, "lowest_mixture_of_other_formulas": [{"formula": "Cr2O3", "space_group": "R-3c", "share_of_atoms": 0.5, "formation_energy_eV_per_atom": -2.375, "structure_is_from": "the Materials Project"}, {"formula": "Mo2O3", "space_group": "R-3c", "share_of_atoms": 0.5, "formation_energy_eV_per_atom": -1.926, "structure_is_by_analogy": true}], "energy_above_that_mixture_meV_per_atom": 2}, "structure": {"cell": {"a": 5.094, "c": 14.424}, "sites": [["Cr", "6c", 0, 0, 0.1552], ["Mo", "6c", 0, 0, 0.3468], ["O", "18f", 0.0118, 0.3138, 0.7553]], "relaxed_in": "r²SCAN+U (U = 1 eV on Cr and 2.7 eV on Mo)", "before_relaxation": {"source": "a calculated one from the Open Quantum Materials Database", "space_group": "R-3", "cell": {"a": 4.893, "c": 15.036}, "sites": [["Cr", "6c", 0, 0, 0.1569], ["Mo", "6c", 0, 0, 0.3415], ["O", "18f", 0.0094, 0.3224, 0.7544]]}}, "notes_on_the_results": {"notes": ["DFT reaches this structure both by itself and after a learned potential has taken the relaxation's first steps. No distortion of lower symmetry was looked for, except any that an order of spins or orbitals brings, so the crystal may be unstable against one.", "Through its 6 O, Cr shares a face with 1 Mo, edges with 3 Cr, and corners with 9 Mo. Through its 6 O, Mo shares a face with 1 Cr, edges with 3 Mo, and corners with 9 Cr.", "Occupations of the d shells' natural orbitals, out of 1 for each spin, with U = 1 eV on Cr and 2.7 eV on Mo: Cr, majority 0.98 × 2, 0.97, 0.31 × 2 and minority 0.23 × 2, 0.10, 0.08 × 2; Mo, majority 0.96 × 2, 0.95, 0.30 × 2 and minority 0.26 × 2, 0.14, 0.12 × 2.", "The band gap is indirect, from a point near k = (0.03, 0.28, 1.13) to a point near k = (0, 0, 0.92). The least direct gap lies at a point near k = (0, 0, 0.91). Here k is in the reciprocal axes of the conventional cell.", "A U works against bonds between atoms of Mo or W, and favours moments in their place. In our tests the U stretched the Mo–Mo pairs of four halides 0.6 to 0.7 Å beyond their measured lengths, which r²SCAN alone missed by 0.2 to 0.3. It stretched two other crystals' by 0.2, and left several as they were. In this crystal, atoms of Mo or W have moments, and their polyhedra share edges or faces. Not all such neighbours really bond. But if these do, their moments, their couplings and the gap may be false, and a form with shorter bonds may be more stable. An oxide may also seem much more stable than it is: of 36 with such moments, the U lowered the energy above the hull in 28, and by over 100 meV per atom in 11."]}, "run_times": {"relaxation_and_ground_state": ["The learned potential PET-OMat, first guess at the structure, which DFT may not use (10 atoms): 10 s on 4 vCPUs (AMD EPYC).", "Our DFT code, r²SCAN+U single point, 17 runs: from 4 s (10 atoms, 98 k-points, light settings) to 10 s (10 atoms, 98 k-points, spin-polarised, light settings) on 4 vCPUs (AMD EPYC), summing to 2.0 min.", "Our DFT code, r²SCAN+U single point, 9 runs (spin-polarised): from 6 s (20 atoms, 54 k-points, light settings) to 11 s (10 atoms, 432 k-points) on 16 vCPUs (AMD EPYC), summing to 70 s.", "Our DFT code, r²SCAN+U relaxation, 5 runs (spin-polarised): from 7 s (20 atoms, 49 k-points, 6 steps) to 14 s (20 atoms, 48 k-points, 7 steps) on 16 vCPUs (AMD EPYC), summing to 49 s.", "Our DFT code, r²SCAN+U relaxation, 2 runs (10 atoms, 4×4×4 k-mesh, spin-polarised): 6 s (2 steps) and 17 s (6 steps) on 4 vCPUs (AMD EPYC).", "Our DFT code, r²SCAN+U search for the lowest filling of the orbitals (10 atoms, 25 k-points, spin-polarised, light settings): 3.5 min on 4 vCPUs (AMD EPYC).", "Our DFT code, r²SCAN+U single point with band energies, 3 runs (10 atoms, 432 k-points, spin-polarised): from 10 s (bands at 15 k-points) to 17 s (bands at 92 k-points) on 16 vCPUs (AMD EPYC), summing to 39 s.", "Together these used 66 vCPU-minutes."]}}